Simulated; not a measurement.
{"formula": "Pb2NbO2(SeO3)2Cl", "space_group": "P2_1", "property": "relaxed structure and ground state", "method": {"name": "PBE", "program": "VASP 6.6.1", "in_general": "The crystal is relaxed with density functional theory in VASP, a plane-wave PAW code, using PBE, a GGA functional, with spin. DFT starts from a learned potential's guess (PET-MAD or PET-OMat) where that lies near the starting structure, and from the starting structure too where the guess goes far. A few collinear magnetic orders are tried wherever a moment survives, and the relaxation keeps the starting symmetry unless such an order lowers it. All this is at 0 K, for perfectly ordered crystals, without zero-point energy, spin–orbit coupling, a Hubbard U or long-range dispersion forces. VASP gives the energies, forces and stresses, and our own optimiser moves the atoms and the cell, with the stress corrected for the finite cutoff.", "caveats": ["Spin–orbit coupling, which is left out, may narrow this gap. In our tests on 186 insulators with lead, pooled over methods from PBE and r²SCAN to hybrids and G₀W₀, it took 0.3 eV off the gap in the median, and up to 1.4."]}, "structure": {"cell": {"a": 8.931, "b": 5.497, "c": 10.98, "beta": 112.86}, "sites": [["Pb", "2a", 0.1807, 0, 0.2071], ["Pb", "2a", 0.3209, 0.4457, 0.5248], ["Nb", "2a", 0.3433, 0.4355, 0.9284], ["Se", "2a", 0.1171, 0.9335, 0.7906], ["Se", "2a", 0.4774, 0.4363, 0.2672], ["Cl", "2a", 0.1613, 0.9291, 0.4617], ["O", "2a", 0.0872, 0.3922, 0.2688], ["O", "2a", 0.1334, 0.2062, 0.877], ["O", "2a", 0.177, 0.7182, 0.9197], ["O", "2a", 0.3145, 0.3691, 0.1227], ["O", "2a", 0.3287, 0.4924, 0.7642], ["O", "2a", 0.42, 0.6927, 0.3285], ["O", "2a", 0.4337, 0.2152, 0.3654], ["O", "2a", 0.4768, 0.1411, 0.9667]], "relaxed_in": "PBE", "starting_structure": "a measured one from the Crystallography Open Database", "before_relaxation": {"space_group": "P2_1", "cell": {"a": 8.511, "b": 5.415, "c": 10.73, "beta": 111.75}, "sites": [["Pb", "2a", 0.1832, 0, 0.1984], ["Pb", "2a", 0.3039, 0.458, 0.5168], ["Nb", "2a", 0.341, 0.4547, 0.9334], ["Se", "2a", 0.1165, 0.9561, 0.7982], ["Se", "2a", 0.4852, 0.449, 0.2735], ["Cl", "2a", 0.1339, 0.9346, 0.4528], ["O", "2a", 0.0914, 0.4043, 0.267], ["O", "2a", 0.1236, 0.2253, 0.8846], ["O", "2a", 0.174, 0.7423, 0.9293], ["O", "2a", 0.3194, 0.3875, 0.1291], ["O", "2a", 0.3281, 0.5164, 0.7678], ["O", "2a", 0.4209, 0.701, 0.3358], ["O", "2a", 0.44, 0.2256, 0.3682], ["O", "2a", 0.4679, 0.1475, 0.9633]]}}, "values": {"volume_Å3_per_atom": 17.74, "density_g_per_cm3": 5.54, "formation_energy_eV_per_atom": -1.438, "band_gap_eV": 2.45, "least_direct_gap_eV": 2.53, "magnetic_order": "none"}, "measured": ["Measured at an unlisted temperature: a = 8.511 Å, b = 5.415 Å, c = 10.730 Å and β = 111.75° (Cao et al., Chemical Communications, 2013; COD 7109946). The relaxed volume is 8.1% larger. In the measured cell, the relaxed fractional coordinates put every atom within 0.23 Å of its measured place."], "notes_on_the_results": {"notes": ["Relaxed Pb₂NbO₂(SeO₃)₂Cl: space group P2_1, 28 atoms in the primitive cell, 17.74 Å³ per atom, 5.54 g/cm³", "Neighbours: Pb1 has 4 O at 2.50 to 2.69 Å and 1 Cl at 2.89 Å [1 more O at 3.05 Å]. Pb2 has 6 O at 2.53 to 2.96 Å and 2 Cl at 2.97 and 3.13 Å. Nb has 6 O at 1.78 to 2.28 Å [NbO₆ octahedron, uneven bonds, angles 75 to 103°]. Se1 and Se2 have 3 O at 1.70 to 1.77 Å [SeO₃ trigonal pyramid]. Cl has 3 Pb (1 at 2.89, 1 at 2.97 and 1 at 3.13 Å). O1 has 1 Se at 1.70 Å and 2 Pb at 2.50 and 2.79 Å. O2 and O3 have 1 Se at 1.75 to 1.76 Å and 1 Nb at 2.13 to 2.14 Å (Se–O–Nb 121 to 122°). O4 has 1 Se at 1.73 Å, 1 Nb at 2.28 Å (Se–O–Nb 118°) and 1 Pb at 2.69 Å. O5 has 1 Nb at 1.78 Å and 1 Pb at 2.61 Å (Nb–O–Pb 164°). O6 and O7 have 1 Se at 1.72 to 1.77 Å and 3 Pb at 2.53 to 2.96 Å. O8 has 2 Nb at 1.94 and 1.96 Å (155° apart). The shortest Nb–Nb distance is 3.80 Å.", "Formation energy: −1.438 eV per atom, from fcc Pb (space group Fm-3m), bcc Nb (space group Im-3m), trigonal Se (space group P3_121), Cl₂ molecules and O₂ molecules.", "Magnetism: no moments survive from a start with parallel spins.", "Band gap (PBE): 2.45 eV, indirect, from a point near k = (0, 0.37, 0.5) to Γ. The least direct gap is 2.53 eV, at the zone-boundary point k = (0, 0, 0.5). Spin–orbit coupling, which is left out, may narrow this gap. In our tests on 186 insulators with lead, pooled over methods from PBE and r²SCAN to hybrids and G₀W₀, it took 0.3 eV off the gap in the median, and up to 1.4. Here k is in the reciprocal axes of the conventional cell."]}, "run_times": {"this_calculation": ["The learned potential PET-MAD, first guess at the structure, which DFT may not use (28 atoms): 14 s on 4 vCPUs (AMD EPYC).", "VASP, PBE single point (28 atoms, 12 k-points, spin-polarised, light settings): 1.9 min on 32 vCPUs (Intel Xeon).", "The learned potential PET-OMat, finite-difference Hessian to precondition DFT's relaxation, 3 runs (28 atoms): 13 to 20 s each on 4 vCPUs (AMD EPYC), summing to 50 s.", "VASP, PBE relaxation, 3 runs (28 atoms): from 4.2 min (12 k-points, 3 steps) to 12 min (12 k-points, 8 steps) on 32 vCPUs, summing to 26 min.", "VASP, PBE single point with band energies (28 atoms, 24 k-points, bands at 77 k-points): 6.1 min on 32 vCPUs (Intel Xeon).", "Together these used 18 vCPU-hours."]}}